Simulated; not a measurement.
{"formula": "Cs2Hg6S7", "space_group": "P4_2nm", "property": "relaxed structure and ground state", "method": {"name": "revPBE", "program": "dft", "in_general": "The crystal is relaxed with density functional theory in a plane-wave PAW code, using revPBE, a GGA functional, with spin. DFT starts from a learned potential's guess (PET-MAD or PET-OMat) where that lies near the starting structure, and from the starting structure too where the guess goes far. A few collinear magnetic orders are tried wherever a moment survives, and the relaxation keeps the starting symmetry unless such an order lowers it. All this is at 0 K, for perfectly ordered crystals, without zero-point energy, spin–orbit coupling, a Hubbard U or long-range dispersion forces."}, "values": {"volume_Å3_per_atom": 30.79, "density_g_per_cm3": 6.09, "formation_energy_eV_per_atom": -0.309, "band_gap_eV": 0.59, "least_direct_gap_eV": 0.61, "magnetic_order": "none"}, "structure": {"cell": {"a": 14.613, "c": 4.326}, "sites": [["Cs", "4c", 0.1723, 0.1723, 0], ["Hg", "4c", 0.4043, 0.4043, 0.1151], ["Hg", "8d", 0.0686, 0.6539, -0.0043], ["S", "2a", 0, 0, 0.3005], ["S", "4c", 0.3188, 0.3188, 0.4812], ["S", "8d", 0.0261, 0.3128, 0.4961]], "relaxed_in": "revPBE", "starting_structure": "a measured one from the Crystallography Open Database", "before_relaxation": {"space_group": "P4_2nm", "cell": {"a": 14.063, "c": 4.189}, "sites": [["Cs", "4c", 0.1689, 0.1689, 0], ["Hg", "4c", 0.4008, 0.4008, 0.1013], ["Hg", "8d", 0.0741, 0.6525, 0.0085], ["S", "2a", 0, 0, 0.2851], ["S", "4c", 0.3172, 0.3172, 0.5038], ["S", "8d", 0.0207, 0.308, 0.5071]]}}, "measured": ["Measured at 215 K: a = 14.063 Å and c = 4.189 Å (Bugaris and Ibers, Acta Crystallographica E, 2008; COD 2219453). The relaxed volume is 11.5% larger. In the measured cell, the relaxed fractional coordinates put every atom within 0.11 Å of its measured place."], "notes_on_the_results": {"notes": ["Relaxed Cs₂Hg₆S₇: space group P4_2nm, 30 atoms in the primitive cell, 30.79 Å³ per atom, 6.09 g/cm³", "Neighbours: Cs has 7 S at 3.66 to 3.79 Å. Hg1 has 3 S (1 at 2.37, 1 at 2.40 and 1 at 3.26 Å, the nearest two 173° apart) [HgS₃, flat, with angles of 88, 99 and 173°; 1 more S at 3.56 Å]. Hg2 has 4 S (1 at 2.55, 2 at 2.61 and 1 at 2.92 Å) [HgS₄, with angles of 97 to 120°]. S1 has 2 Hg at 2.40 Å (111° apart) and 2 Cs at 3.79 Å. S2 has 4 Hg (1 at 2.37, 2 at 2.92 and 1 at 3.26 Å) and 2 Cs at 3.67 and 3.77 Å. S3 has 3 Hg (1 at 2.55 and 2 at 2.61 Å) and 2 Cs at 3.66 and 3.68 Å. The shortest Hg–Hg distance is 3.96 Å.", "Formation energy: −0.309 eV per atom, from bcc Cs (space group Im-3m), fcc Hg (space group Fm-3m; revPBE puts this form 1 meV per atom lower than α-Hg) and orthorhombic S₈ (space group Fddd).", "Magnetism: no moments survive from a start with parallel spins.", "Band gap (revPBE): 0.59 eV, indirect, from a point near k = (0.22, 0, 0) to Γ. At their nearest, the two edges' k-points lie 0.10 Å⁻¹ apart. The least direct gap is 0.61 eV, at Γ. Here k is in the reciprocal axes of the conventional cell."]}, "run_times": {"this_calculation": ["revPBE single point, 3 runs (30 atoms): from 30 s (12 k-points, spin-polarised) to 40 s (48 k-points) on 4 vCPUs (AMD EPYC), summing to 1.7 min.", "revPBE relaxation (30 atoms, 20 k-points, 7 steps): 71 s on 16 vCPUs (Intel Xeon).", "revPBE single point with band energies, 2 runs (30 atoms, 32 k-points): 54 s (bands at 11 k-points) and 2.2 min (bands at 42 k-points) on 16 vCPUs (Intel Xeon).", "Together these used 76 vCPU-minutes."]}}